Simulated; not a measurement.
{"formula": "Hf2ZrNi2AuZn3", "space_group": "Amm2", "property": "electric field gradients and quadrupole couplings", "method": {"name": "r²SCAN", "program": "our DFT code", "known_error": "These runs use's own PAW data, which differ from the ground state's."}, "notes": ["The gradients are for atoms at rest. Vzz is the tensor's principal value of largest size. A coupling is the size of eQVzz/h, for the isotope's tabulated quadrupole moment Q (Stone, IAEA, INDC(NDS)-0833, 2021). A site's number counts its element's sites in the structure's order.", "Spin–orbit coupling is left out, which can move the gradients at and beside Hf and Au. In our tests it moved some heavy elements' by next to nothing, and Bi's in Bi₂Se₃ by over half."], "caution": "Some of these results are doubtful; see the notes after them.", "structure": {"cell": {"a": 3.407, "b": 12.16, "c": 6.989}, "sites": [["Hf", "4d", 0, 0.2045, 0], ["Zr", "2a", 0, 0, 0.3866], ["Ni", "4e", 0.5, 0.1677, 0.2951], ["Au", "2a", 0, 0, 0.7967], ["Zn", "2b", 0.5, 0, 0.0741], ["Zn", "4e", 0.5, 0.14, 0.6569]], "relaxed_in": "r²SCAN", "starting_structure": "a calculated one from the Open Quantum Materials Database"}, "values": {"sites": {"Hf": {"Vzz_1e21_V_per_m2": 8.91, "asymmetry": 0.0, "isotope": "177Hf", "quadrupole_coupling_size_MHz": 726, "highest_NQR_line_MHz": 156}, "Zr": {"Vzz_1e21_V_per_m2": 2.86, "asymmetry": 0.24, "isotope": "91Zr", "quadrupole_coupling_size_MHz": 12.2, "highest_NQR_line_MHz": 3.61}, "Ni": {"Vzz_1e21_V_per_m2": 6.74, "asymmetry": 0.04, "isotope": "61Ni", "quadrupole_coupling_size_MHz": 26.4, "highest_NQR_line_MHz": 13.2}, "Au": {"Vzz_1e21_V_per_m2": 17.2, "asymmetry": 0.12, "Vzz_axis": "along a", "isotope": "197Au", "quadrupole_coupling_size_MHz": 228, "highest_NQR_line_MHz": 114}, "Zn1": {"Vzz_1e21_V_per_m2": -3.12, "asymmetry": 0.76, "isotope": "67Zn", "quadrupole_coupling_size_MHz": 9.21, "highest_NQR_line_MHz": 2.54}, "Zn2": {"Vzz_1e21_V_per_m2": -3.09, "asymmetry": 0.9, "isotope": "67Zn", "quadrupole_coupling_size_MHz": 9.1, "highest_NQR_line_MHz": 2.45}}}, "ground_state": {"method": "r²SCAN", "program": "our DFT code", "energy_above_hull_meV_per_atom": 10, "magnetic_order": "none"}, "notes_on_the_results": {"notes": ["By Löwdin's projections in our DFT code, Au's d orbitals hold 9.63 electrons, and dxy + dx²−y² − (dxz + dyz)/2 − dz² is −0.07, with z along the axis of Vzz. These counts move charge from anions to cations, so they compare only between sites with like neighbours, and to about 0.03 electron. A positive imbalance makes Vzz more positive, but uneven p orbitals, which aren't counted, often outweigh it.", "The gradient at Au is less sure than the known error says. Those of linear gold(I) were 11 to 38% too small, and those of square-planar gold(III) up to 1.9 mm/s off, most of all where the measured one is near zero.", "The gradient at Ni is less sure than the known error says. In our repeats of gradients over 0.3 × 10²¹ V/m² that passed our other checks, our DFT code's and VASP's sizes differed by over a quarter at 17 of 48 sites of Ni, against 4% of the sites of most other elements.", "At Hf, Zr, Ni, Zn1 and Zn2, a coarser mesh of k-points may change the gradient by up to a quarter, or by 0.04 × 10²¹ V/m² where it is small.", "Where the asymmetry is near 1, Vzz's sign and axis say little."]}, "run_times": {"this_property": ["Our DFT code, r²SCAN single point with electric field gradients (9 atoms, 2,880 k-points): 87 s on 16 vCPUs (Intel Xeon).", "Our DFT code, r²SCAN single point with electric field gradients on a coarser k-mesh as a check (9 atoms, 1,344 k-points): 3.0 min on 4 vCPUs (Intel Xeon).", "Our DFT code, r²SCAN single point (9 atoms, 600 k-points): 78 s on 4 vCPUs (AMD EPYC).", "Together these used 40 vCPU-minutes."]}}